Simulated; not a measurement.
{"formula": "Ca5MgIn4", "space_group": "P4/mmm", "property": "electric field gradients and quadrupole couplings", "method": {"name": "r²SCAN", "program": "dft", "known_error": "In our tests on 74 crystals, 83 quadrupole couplings of various elements lay typically 10% from the measured ones, and within 25% four times in five, though small ones can be far off."}, "notes": ["The gradients are for atoms at rest. Vzz is the tensor's principal value of largest size. A coupling is the size of eQVzz/h, for the isotope's tabulated quadrupole moment Q (Stone, IAEA, INDC(NDS)-0833, 2021). A site's number counts its element's sites in the structure's order.", "Spin–orbit coupling is left out, which can move the gradients at and beside In. In our tests it moved some heavy elements' by next to nothing, and Bi's in Bi₂Se₃ by over half."], "caution": "Some of these results are doubtful; see the notes after them.", "values": {"sites": {"Ca1": {"Vzz_1e21_V_per_m2": null}, "Ca2": {"Vzz_1e21_V_per_m2": -0.1, "asymmetry": 0.0, "isotope": "43Ca", "quadrupole_coupling_size_MHz": 0.103, "highest_NQR_line_MHz": 0.022}, "Ca3": {"Vzz_1e21_V_per_m2": -0.17, "asymmetry": 0.0, "isotope": "43Ca", "quadrupole_coupling_size_MHz": 0.164, "highest_NQR_line_MHz": 0.035}, "Mg": {"Vzz_1e21_V_per_m2": 0.45, "asymmetry": 0.0, "isotope": "25Mg", "quadrupole_coupling_size_MHz": 2.15, "highest_NQR_line_MHz": 0.645}, "In1": {"Vzz_1e21_V_per_m2": 0.51, "asymmetry": 0.0, "Vzz_axis": "along c", "isotope": "115In", "quadrupole_coupling_size_MHz": 9.47, "highest_NQR_line_MHz": 1.58}, "In2": {"Vzz_1e21_V_per_m2": -2.89, "asymmetry": 0.0, "Vzz_axis": "along c", "isotope": "115In", "quadrupole_coupling_size_MHz": 53.9, "highest_NQR_line_MHz": 8.98}}}, "structure": {"cell": {"a": 3.855, "c": 19.383}, "sites": [["Ca", "1a", 0, 0, 0], ["Ca", "2g", 0, 0, 0.1967], ["Ca", "2g", 0, 0, 0.3935], ["Mg", "1d", 0.5, 0.5, 0.5], ["In", "2h", 0.5, 0.5, 0.0971], ["In", "2h", 0.5, 0.5, 0.298]], "relaxed_in": "r²SCAN", "starting_structure": "a calculated one from the Alexandria database"}, "ground_state": {"method": "r²SCAN", "program": "dft", "energy_above_hull_meV_per_atom": 17, "magnetic_order": "none"}, "notes_on_the_results": {"notes": ["In 10²¹ V/m², Vzz comes out as +0.18 (asymmetry 0.00) at Ca1. That isn't given as a value, since it changes much with the k-points.", "At In1, a coarser mesh of k-points changes the gradient by 13%.", "By Löwdin's projections, In1's p orbital along the axis of Vzz holds 0.78 electrons, and the two across it 0.79 each on average; In2's p orbital along the axis of Vzz holds 0.93 electrons, and the two across it 0.79 each on average. These counts move charge from anions to cations, so they compare only between sites with like neighbours, and to about 0.03 electron. In our tests an imbalance of under 0.2 electron followed the gradient poorly.", "At Ca2, Ca3 and Mg, a coarser mesh of k-points may change the gradient by up to a quarter, or by 0.04 × 10²¹ V/m² where it is small."]}, "run_times": {"this_property": ["r²SCAN single point with electric field gradients, 2 runs (10 atoms): 8 s (676 k-points) and 16 s (1,350 k-points) on 16 vCPUs (AMD EPYC).", "r²SCAN single point (10 atoms, 324 k-points): 27 s on 4 vCPUs (AMD EPYC).", "Together these used 8.2 vCPU-minutes."]}}